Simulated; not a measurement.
{"material": "amorphous SiO₂/largely crystalline HfO₂ with an oxide layer of 75% Ce and 25% Sc", "family": "dipole layers between amorphous silica and largely crystalline hafnia", "design": {"dopant": "Ce", "codopant": "Sc", "share": 25}, "added_cations_1e14_per_cm2": {"Ce": 5.44, "Sc": 1.81}, "method": "Learned potentials made this structure. NEP89 quenched the two films, and PET-MAD relaxed them, and then, with every mass set to 25 u, melted the middle of the stack at 5000 K, held it at 3200 K for 4.5 ps, cooled it to 1400 K in 9 ps and then to 100 K, and relaxed it. r²SCAN at 500 eV (PAW, Γ point, dipole correction) then relaxed it for up to 12 steps, towards 0.12 eV/Å. Atoms tagged 0 stayed where the potentials put them, and those tagged 2 moved as one body. The undoped stacks' and crystalline oxides' values were calculated beforehand in the DFT code, with the same PAW files. A threshold shift is the vacuum step of a blank, which is the same stack with a layer of HfO₂, less this stack's.", "check_against_measurements": "This method missed its check: for six elements, differences between mean shifts were 0.32 V off, where 0.25 was allowed and predicting no change gives 0.44. That supports a large change's direction, and not its size. The other quantities are unchecked. No measured shift was compared for Ce. Measured with Sc alone, in other stacks: −0.05 V for a whole film of its oxide, with fixed charge taken out (Adachi et al., ECS Transactions 11(4), 157, 2007).", "limits": "There is no silicon channel, gate metal or fixed charge, and the layer was put at the interface by hand. The potentials have no explicit long-range electrostatics. PET-MAD's energies favour large dipoles more than r²SCAN's do, so it probably exaggerates differences between layers. The slab's free faces can set its gap. The melt's height is fixed by an assumed volume for each oxide, which the added thickness mostly repeats.", "note": "This is one small glass. Its step scatters from glass to glass by 0.6 to 1.2 V, depending on the layer, so only the mean of many is a prediction. A state's shares are as the DFT code divides it among the atoms, and another division would give other shares.", "zero_of_the_shifts": "The blank only adds HfO₂ to HfO₂, which should shift nothing, yet its vacuum step lies 0.26 ± 0.05 V from that of the stack with no layer, for an unknown cause. So the zero of these shifts is unsure by about that much, and those from the blank were mostly more negative than the measured ones.", "threshold_shift_of_all_cells_V": {"mean": -0.376, "standard_error": 0.057, "cells": 125, "mean_from_the_stack_with_no_layer": -0.111}, "r2SCAN": {"vacuum_step_hafnia_less_silica_eV": -0.524, "slab_gap_eV": 1.098, "highest_filled_state_shares": {"O": 0.92, "Si": 0.0, "Hf": 0.04, "Ce": 0.04, "Sc": 0.0}, "lowest_empty_state_shares": {"O": 0.04, "Si": 0.0, "Hf": 0.0, "Ce": 0.96, "Sc": 0.0}, "threshold_shift_V": -0.492, "largest_force_left_eV_per_angstrom": 0.115, "dopants": {"Ce": {"effective_coordination_number": 4.99, "oxygen_bond_angstrom": 2.23, "share_of_its_oxygens_on_Si": 0.38, "share_of_its_oxygens_on_Hf": 0.46}, "Sc": {"effective_coordination_number": 5.54, "oxygen_bond_angstrom": 2.11, "share_of_its_oxygens_on_Si": 0.6, "share_of_its_oxygens_on_Hf": 0.2}}, "Si_O_Si_bridges": 39, "oxygens_on_one_Si": 17, "O_O_bonds": 0}, "structure_from_the_learned_potentials": {"cell_angstrom": [10.5, 10.5, 30.0], "elements": "O Si O O O Si Si Si Si O O Si O O O O Si O O O O O O Si O Si O O O O O Si O O O O Si O O Si O O Si O Si Si O O O Si Si Si Si O Si Si O Si O O O Si Si O O O O O O O O O O Hf O O O Hf Hf Hf O O O Hf O O O O Hf Hf Hf Hf O Hf Hf O O O O O Hf Hf O O O Hf Hf Hf O O O O O O O Hf O O O O O O O Hf O O Hf Hf Hf O O Hf O O O O Hf O O O O O O Hf Ce O O Ce Sc O Ce O O O O O O Ce O O Ce O Sc O O Ce O", "tags": "10011101111111000001100011010111011110101011100001010001110100000111000122221112212121111111212211222121222122221112111221121212211122112211221211111111111111111111111", "positions_angstrom": [[5.307, 10.027, 12.489], [4.524, 10.298, 6.154], [1.972, 4.996, 6.7], [3.022, 10.369, 10.041], [10.247, 9.128, 18.961], [8.792, 5.238, 10.323], [3.104, 3.962, 7.27], [1.638, 9.927, 13.959], [4.965, 8.688, 11.695], [0.926, 8.661, 10.539], [8.204, 7.822, 16.813], [10.245, 3.381, 12.498], [1.115, 4.031, 13.053], [7.279, 5.706, 10.578], [4.598, 0.019, 7.792], [3.506, 0.895, 5.491], [0.924, 6.164, 7.165], [7.426, 4.479, 6.547], [9.435, 8.549, 8.864], [3.352, 9.304, 18.792], [6.61, 5.538, 14.158], [1.912, 10.171, 7.095], [0.801, 6.593, 8.734], [9.848, 1.529, 6.498], [5.496, 6.311, 19.869], [10.431, 0.629, 17.168], [3.828, 8.836, 5.93], [7.125, 2.114, 14.138], [4.62, 3.964, 6.603], [9.352, 4.263, 11.472], [2.07, 5.946, 10.966], [0.008, 7.624, 9.686], [3.237, 8.404, 8.448], [3.284, 3.678, 11.156], [6.858, 3.449, 19.159], [1.694, 10.372, 12.359], [2.231, 9.46, 11.139], [7.57, 10.186, 7.747], [4.667, 5.816, 10.341], [2.565, 8.672, 6.974], [10.392, 1.988, 11.558], [9.697, 3.078, 6.905], [4.436, 3.7, 12.3], [5.67, 7.405, 12.396], [5.35, 6.331, 13.597], [2.15, 1.126, 6.374], [9.974, 0.565, 7.811], [9.91, 5.659, 6.781], [6.497, 2.114, 7.134], [3.21, 5.056, 10.271], [7.138, 0.727, 6.564], [9.398, 0.764, 11.512], [8.919, 4.444, 7.253], [8.658, 4.427, 8.871], [4.135, 9.626, 9.077], [5.964, 4.855, 10.233], [5.262, 9.001, 10.078], [3.568, 6.765, 16.025], [6.092, 4.233, 8.749], [0.186, 10.335, 14.529], [2.488, 2.455, 7.27], [8.942, 10.105, 8.629], [6.124, 3.7, 7.206], [1.508, 7.546, 6.491], [8.492, 1.073, 5.719], [8.724, 0.148, 12.741], [8.858, 0.288, 10.106], [9.634, 6.609, 10.57], [3.309, 4.565, 8.735], [6.03, 0.002, 5.618], [0.724, 1.404, 5.641], [9.447, 2.999, 13.85], [3.462, 2.703, 22.691], [5.212, 3.82, 22.973], [10.465, 5.23, 22.491], [5.205, 5.191, 24.442], [1.742, 4.245, 20.758], [6.771, 10.24, 20.246], [7.089, 5.141, 20.37], [6.964, 1.237, 24.082], [6.962, 10.48, 22.5], [7.163, 10.181, 15.092], [1.71, 10.441, 24.454], [1.559, 8.119, 18.595], [6.959, 7.954, 22.683], [7.1, 0.629, 18.393], [8.527, 6.643, 20.664], [5.231, 1.161, 20.177], [3.405, 10.26, 16.838], [3.452, 0.163, 20.327], [8.945, 7.446, 18.803], [7.187, 9.582, 17.009], [3.45, 5.231, 22.491], [10.317, 5.132, 20.388], [8.715, 3.819, 22.976], [8.708, 5.193, 24.443], [8.761, 3.911, 20.889], [0.388, 6.83, 19.655], [8.717, 10.441, 24.452], [5.212, 10.442, 24.456], [5.209, 9.072, 22.983], [3.69, 5.19, 20.347], [3.459, 10.479, 22.499], [1.68, 9.293, 20.752], [10.464, 2.704, 22.693], [3.455, 6.482, 24.076], [1.712, 3.821, 22.979], [0.075, 0.02, 20.367], [10.463, 10.481, 22.495], [10.458, 7.955, 22.686], [5.216, 2.384, 24.502], [1.704, 7.634, 24.506], [10.493, 6.228, 14.259], [6.96, 3.194, 16.586], [5.205, 9.148, 17.069], [3.463, 1.234, 24.082], [7.011, 8.538, 18.979], [8.683, 9.876, 20.861], [10.012, 1.938, 16.239], [1.714, 2.383, 24.509], [5.21, 7.631, 24.504], [1.316, 10.271, 17.129], [10.335, 1.311, 18.68], [6.957, 6.484, 24.072], [5.253, 4.094, 20.975], [6.954, 5.23, 22.487], [4.832, 7.752, 18.634], [8.71, 9.072, 22.979], [10.464, 1.232, 24.083], [9.212, 4.522, 16.069], [3.569, 3.849, 18.868], [1.845, 2.801, 18.927], [6.966, 2.705, 22.688], [8.705, 7.634, 24.503], [0.228, 7.259, 17.227], [0.212, 4.018, 18.696], [1.708, 9.072, 22.979], [3.457, 7.954, 22.692], [4.331, 2.548, 13.367], [1.87, 2.967, 16.851], [1.708, 5.192, 24.453], [8.713, 2.384, 24.509], [3.277, 1.232, 18.414], [10.458, 6.486, 24.076], [5.33, 2.375, 18.169], [9.207, 10.191, 16.643], [1.521, 8.287, 13.989], [1.868, 6.255, 13.15], [8.82, 0.902, 14.676], [4.819, 1.171, 16.338], [10.036, 7.975, 15.446], [2.959, 10.402, 14.786], [4.241, 5.204, 13.028], [3.034, 6.864, 19.37], [5.837, 3.74, 11.432], [1.749, 1.387, 20.463], [4.65, 6.376, 17.165], [8.651, 3.372, 17.902], [2.471, 5.688, 15.441], [2.771, 8.056, 16.697], [5.428, 0.862, 14.17], [5.096, 9.173, 20.786], [7.64, 3.96, 14.818], [8.418, 5.455, 18.599], [4.401, 7.172, 14.644], [0.725, 3.996, 15.576], [3.319, 8.387, 11.735]]}, "structure_after_r2SCAN": {"cell_angstrom": [10.5, 10.5, 30.0], "elements": "O Si O O O Si Si Si Si O O Si O O O O Si O O O O O O Si O Si O O O O O Si O O O O Si O O Si O O Si O Si Si O O O Si Si Si Si O Si Si O Si O O O Si Si O O O O O O O O O O Hf O O O Hf Hf Hf O O O Hf O O O O Hf Hf Hf Hf O Hf Hf O O O O O Hf Hf O O O Hf Hf Hf O O O O O O O Hf O O O O O O O Hf O O Hf Hf Hf O O Hf O O O O Hf O O O O O O Hf Ce O O Ce Sc O Ce O O O O O O Ce O O Ce O Sc O O Ce O", "tags": "10011101111111000001100011010111011110101011100001010001110100000111000122221112212121111111212211222121222122221112111221121212211122112211221211111111111111111111111", "positions_angstrom": [[5.196, 9.982, 12.5], [4.524, 10.298, 6.154], [1.972, 4.996, 6.7], [3.009, 10.353, 10.046], [10.02, 8.977, 18.895], [8.766, 5.22, 10.328], [3.104, 3.962, 7.27], [1.477, 9.813, 13.926], [4.912, 8.646, 11.688], [0.912, 8.631, 10.528], [8.004, 7.716, 16.762], [10.164, 3.324, 12.508], [1.045, 3.947, 13.067], [7.252, 5.667, 10.608], [4.598, 0.019, 7.792], [3.506, 0.895, 5.491], [0.924, 6.164, 7.165], [7.426, 4.479, 6.547], [9.435, 8.549, 8.864], [3.125, 9.164, 18.754], [6.488, 5.494, 14.168], [1.912, 10.171, 7.095], [0.801, 6.593, 8.734], [9.848, 1.529, 6.498], [5.26, 6.186, 19.839], [10.224, 0.493, 17.138], [3.828, 8.836, 5.93], [7.023, 2.024, 14.062], [4.62, 3.964, 6.603], [9.329, 4.238, 11.469], [2.021, 5.885, 10.968], [-0.011, 7.608, 9.682], [3.237, 8.404, 8.448], [3.24, 3.622, 11.118], [6.605, 3.352, 19.089], [1.633, 10.311, 12.355], [2.208, 9.429, 11.131], [7.57, 10.186, 7.747], [4.639, 5.781, 10.36], [2.565, 8.672, 6.974], [10.292, 1.923, 11.598], [9.697, 3.078, 6.905], [4.377, 3.648, 12.272], [5.613, 7.37, 12.412], [5.239, 6.285, 13.583], [2.15, 1.126, 6.374], [9.974, 0.565, 7.811], [9.91, 5.659, 6.781], [6.497, 2.114, 7.134], [3.179, 5.024, 10.272], [7.138, 0.727, 6.564], [9.278, 0.719, 11.52], [8.919, 4.444, 7.253], [8.658, 4.427, 8.871], [4.135, 9.626, 9.077], [5.937, 4.822, 10.243], [5.248, 8.981, 10.08], [3.407, 6.664, 15.986], [6.092, 4.233, 8.749], [0.019, 10.209, 14.486], [2.488, 2.455, 7.27], [8.942, 10.105, 8.629], [6.124, 3.7, 7.206], [1.508, 7.546, 6.491], [8.492, 1.073, 5.719], [8.579, 0.063, 12.711], [8.794, 0.291, 10.086], [9.602, 6.595, 10.558], [3.309, 4.565, 8.735], [6.03, 0.002, 5.618], [0.724, 1.404, 5.641], [9.342, 2.958, 13.844], [3.223, 2.551, 22.642], [4.974, 3.668, 22.924], [10.227, 5.078, 22.442], [4.967, 5.039, 24.392], [1.508, 4.1, 20.709], [6.545, 10.094, 20.216], [6.842, 5.005, 20.331], [6.726, 1.085, 24.033], [6.724, 10.328, 22.451], [6.982, 10.114, 15.078], [1.472, 10.288, 24.405], [1.34, 7.961, 18.542], [6.721, 7.802, 22.634], [6.903, 0.514, 18.377], [8.303, 6.51, 20.631], [4.998, 1.009, 20.138], [3.195, 10.14, 16.821], [3.219, 0.014, 20.298], [8.705, 7.307, 18.777], [6.979, 9.481, 16.989], [3.212, 5.079, 22.442], [10.072, 4.993, 20.341], [8.477, 3.666, 22.926], [8.47, 5.041, 24.394], [8.518, 3.764, 20.83], [0.149, 6.662, 19.542], [8.479, 10.289, 24.403], [4.974, 10.289, 24.406], [4.971, 8.919, 22.934], [3.461, 5.058, 20.314], [3.22, 10.327, 22.45], [1.446, 9.132, 20.696], [10.226, 2.552, 22.644], [3.217, 6.33, 24.027], [1.474, 3.669, 22.93], [-0.156, -0.149, 20.324], [10.225, 10.329, 22.446], [10.22, 7.803, 22.637], [4.977, 2.232, 24.453], [1.466, 7.482, 24.457], [10.356, 6.114, 14.227], [6.772, 3.017, 16.525], [5.001, 9.034, 17.043], [3.225, 1.082, 24.033], [6.794, 8.409, 18.934], [8.453, 9.708, 20.809], [9.831, 1.809, 16.205], [1.476, 2.231, 24.46], [4.972, 7.479, 24.455], [1.106, 10.14, 17.102], [10.091, 1.158, 18.649], [6.719, 6.332, 24.022], [5.016, 3.952, 20.918], [6.716, 5.078, 22.438], [4.614, 7.63, 18.61], [8.472, 8.92, 22.93], [10.226, 1.08, 24.034], [9.014, 4.393, 16.071], [3.334, 3.712, 18.844], [1.609, 2.663, 18.93], [6.728, 2.553, 22.639], [8.467, 7.482, 24.454], [0.055, 7.133, 17.103], [-0.025, 3.854, 18.659], [1.47, 8.92, 22.93], [3.219, 7.802, 22.643], [4.239, 2.528, 13.367], [1.67, 2.838, 16.843], [1.47, 5.04, 24.404], [8.475, 2.232, 24.46], [3.044, 1.1, 18.399], [10.22, 6.334, 24.027], [5.078, 2.254, 18.158], [9.007, 10.061, 16.596], [1.357, 8.176, 13.907], [1.771, 6.148, 13.154], [8.649, 0.807, 14.653], [4.608, 1.042, 16.328], [9.804, 7.857, 15.378], [2.772, 10.289, 14.782], [4.163, 5.153, 12.981], [2.813, 6.718, 19.304], [5.789, 3.683, 11.419], [1.507, 1.231, 20.44], [4.477, 6.256, 17.123], [8.424, 3.203, 17.887], [2.334, 5.563, 15.4], [2.586, 7.936, 16.647], [5.274, 0.815, 14.184], [4.865, 9.022, 20.726], [7.476, 3.858, 14.805], [8.208, 5.318, 18.572], [4.229, 7.092, 14.604], [0.532, 3.894, 15.587], [3.275, 8.33, 11.701]]}, "run_times": ["melt and quench of 2 cells with the learned potential PET-MAD, 64 runs (167 atoms): 2,553 to 7,236 s each on 4 vCPUs (AMD EPYC, Intel Xeon).", "r²SCAN relaxation, 128 runs (167 atoms): 514 to 8,829 s each on 16 vCPUs (AMD EPYC, Intel Xeon).", "HSE06 single point, 4 runs (167 atoms): 463 to 1,348 s each on 16 vCPUs (AMD EPYC, Intel Xeon)."]}